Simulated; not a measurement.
{"formula": "FeCoIr2", "space_group": "I-4m2", "property": "Bader charges", "method": {"name": "r²SCAN, with Bader's analysis of the density", "program": "our DFT code", "known_error": "In our tests on over 100 crystals, our DFT code's and VASP's mean charges of an element differed by 0.01 e in the median, and by about 0.3 e at most, in perchlorates, where our DFT code's match a calculation with all the electrons."}, "notes": ["A Bader charge is not an oxidation state: in a salt it's usually smaller, and in an alloy it also counts how the atoms share the space.", "Our own script averages the atoms' charges, and gives any maximum of the density on a bond between two like atoms of a non-metal or metalloid to those atoms.", "Electrons between the atoms, as in an electride, count as an atom's unless the density has a maximum there.", "The values leave out spin–orbit coupling.", "The remaining notes are on the crystal's structure and ground state.", "r²SCAN puts the magnetic metals Cr, Fe and Co too low in energy beside many of their compounds, so one that has been made can seem unstable, most of all where that element is among its competing phases.", "r²SCAN can give a metal moments that are too large, or that the real one lacks, and can choose the wrong order."], "caution": "The crystal's structure or ground state is in some doubt; see the notes after the results.", "values": {"mean_charges_e": {"Fe": 0.7, "Co": 0.35, "Ir": -0.53}, "mean_basin_volumes_Å3": {"Fe": 9.4, "Co": 10.0, "Ir": 16.1}}, "structure": {"cell": {"a": 3.71, "c": 7.499}, "sites": [["Fe", "2a", 0, 0, 0], ["Co", "2c", 0, 0.5, 0.25], ["Ir", "2b", 0, 0, 0.5], ["Ir", "2d", 0, 0.5, 0.75]], "relaxed_in": "r²SCAN", "starting_structure": "a calculated one from the Alexandria database"}, "ground_state": {"method": "r²SCAN", "program": "our DFT code", "energy_above_hull_meV_per_atom": 101, "magnetic_order": "ferromagnetic", "kind_of_order_is_decided_in_this_method": false}, "notes_on_the_results": {"notes": ["The remaining notes are on the crystal's structure and ground state.", "The magnetic order is undecided, since the lowest states are too close to rank with confidence."]}, "run_times": {"this_property": ["Our DFT code, r²SCAN single point with Bader charges (4 atoms, 4,800 k-points, spin-polarised): 3.4 min on 4 vCPUs (AMD EPYC)."]}}